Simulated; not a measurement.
{"formula": "LaRh2Cu3", "space_group": "P6/mmm", "property": "optical response and colour of a metal", "method": {"name": "r²SCAN", "program": "dft", "known_error": "In our tests on 21 metals, its reflectance near 633 nm missed the measured one by 4 percentage points in the median, but by 19 to 28 in copper, TiN and AuAl₂, and in an earlier test by 38 in VN."}, "notes": ["The spectrum is that of independent particles, without local fields or spin–orbit coupling. The free electrons' damping isn't calculated, but taken as 0.1 eV. The transitions between bands are smeared by 0.1 eV, and their lifetimes, which would smooth peaks and dips, are left out.", "A reflectance is a flat surface's at normal incidence, and the colour is that of its mirror reflection in daylight. They and ε are means over polarisations. The film is free-standing and has that mean ε, and the sunlight is AM1.5G. The sphere is far smaller than the wavelength, and a value for a range is a mean over photon energy.", "r²SCAN puts the filled d bands of Cu too high, so any transitions from them begin too low, in a true metal by some tenths of an eV. r²SCAN misplaces the f levels of La, so the transitions from or to them are unreliable.", "The lowest plasmon is taken as the first energy at which ε₁ rises through zero with an ε₂ under 2, or under 5 if that zero is sharp. The strongest peak of energy loss can lie far higher."], "structure": {"cell": {"a": 5.059, "c": 4.328}, "sites": [["La", "1a", 0, 0, 0], ["Rh", "2c", "1/3", "2/3", 0], ["Cu", "3g", 0.5, 0, 0.5]], "relaxed_in": "r²SCAN", "starting_structure": "a calculated one from the Alexandria database"}, "values": {"unscreened_plasma_energy_of_free_electrons_eV": 3.14, "least_unscreened_plasma_energy_over_polarisations_eV": 3.0, "polarisation_of_plasmon_and_onset": "along c", "lowest_plasmon_eV": 7.35, "interband_onset_eV": null, "reflectance_percent": {"450 nm": 58, "550 nm": 59, "633 nm": 66, "650 nm": 67}, "permittivity_at_633_nm": {"ε1": -8.5, "ε2": 21}, "interband_ε2": {"0.5 eV": 87, "0.75 eV": 37, "1 eV": 44, "1.25 eV": 44, "1.5 eV": 38, "2 eV": 20, "3 eV": 14, "5 eV": 7.1}, "plasmonic_quality_−ε1/ε2_at_633_nm": 0.4, "colour_CIELAB": {"L*": 82, "a*": 5, "b*": 2, "C*": 5}, "sunlight_absorbed_by_an_opaque_piece_percent": 36, "daylight_through_a_10_nm_film_percent": 23, "width_of_hyperbolic_range_eV": 0.0, "absorption_of_a_small_sphere_in_water_um2_per_um3": {"400 to 700 nm": 15, "700 to 1350 nm": 3.1}, "mean_interband_ε2_from_800_to_2500_nm": 45}, "ground_state": {"method": "r²SCAN", "program": "dft", "energy_above_hull_meV_per_atom": 79, "magnetic_order": "none"}, "notes_on_the_results": {"notes": ["The free electrons' plasma energy is 3.14 eV (3.0 across c and 3.4 along c). The plasmon is given for light polarised along c, where the crystal conducts best. That polarisation's ε₁ first rises through zero at 0.21 eV, but with an ε₂ of 206 that is too damped to count as a plasmon. The lowest zero that is sharp, or has little loss, is the plasmon at 7.35 eV. By axis, the lowest plasmons are: none under 8 eV (a zero at 0.75 eV is too damped) across c and 7.35 eV (a zero at 0.21 eV is too damped) along c.", "For light polarised along c, the ε₂ of the transitions between bands is already over 1 at 0.3 eV, the lowest energy that is looked at, so no onset is given. A clear window, in which it stays under 1 just above the plasmon, is looked for only where the plasmon lies under 5 eV.", "At 633 nm, by axis, ε is −5.1 + 25i across c and −15 + 13i along c. Depending on the polarisation, it reflects 61% across c and 75% along c, a contrast of 13 points by the unrounded values.", "The absorption of a small sphere of it in water has no strong, clear peak between 0.5 and 5 eV, but rises to 80 μm² per μm³ by 5 eV. The sphere's plasmon needs ε₁ near −3.5 and a small ε₂.", "From 0.76 eV to 1.59 eV, ε₁ is negative for one polarisation and positive for another, and that is the widest of several such stretches. But to count as hyperbolic it has to be larger in size than ε₂ in both, and no such range is 0.05 eV wide. Within that stretch it comes nearest at 1.20 eV, where ε is 20 + 38i across c and −31 + 58i along c."]}, "run_times": {"this_property": ["r²SCAN single point with independent-particle optics (6 atoms, 810 k-points, 104 bands, k·p interpolation between the k-points): 73 s on 4 vCPUs (AMD EPYC)."]}}